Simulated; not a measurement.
{"material": "amorphous Sb₂₀Se₅₃.₆Te₂₆.₄", "family": "chalcogenide glasses", "design": {"Ge": 0, "As": 0, "Sb": 20, "Si": 0, "Ga": 0, "chalcogens": {"Se": 67, "Te": 33}}, "nominal_atomic_percent": {"Sb": 20, "Se": 53.6, "Te": 26.4}, "method": "One small cell of this glass, which a learned potential quenched from the melt. r²SCAN-D3 in the DFT code relaxed the atoms without spin, in a cell whose volume the potential had set, and HSE06 was run on the result. A gap lies between a cell's highest filled and lowest empty levels at Γ. The gap without tail states leaves about four orbitals per hundred atoms out of each band. The formation energy is from the elements' crystals, with no correction. The quench is many orders of magnitude faster than any real melt's, and the glass has no hydrogen or pores, so a deposited film may be denser or lighter. This composition may crystallise or unmix when it is really melted. In tests r²SCAN-D3 lowered the potential's resting cells by 20 to 75 meV/atom, so the potential's structures are approximate. No glass with Sb and without Ge was compared with measurements. In such selenides this potential has given Sb four Se at 2.72 Å, where measured Ge–Ga–Sb–Se glasses have three at 2.58 Å, so this network may be its artefact.", "check_against_measurements": "None of these values has been checked against measurements.", "atoms_in_the_cell": {"Sb": 16, "Se": 43, "Te": 21}, "shows_crystalline_order": false, "formation_energy_ev_per_atom": -0.026, "relaxation": {"converged": true, "steps": 15, "energy_change_ev": -2.806, "largest_force_left_ev_per_angstrom": 0.053}, "structure_from_the_learned_potential": {"cubic_cell_side_angstrom": 13.668, "positions_angstrom": {"Sb": [[1.766, 9.706, 3.564], [10.28, 4.217, 12.13], [11.506, 5.826, 9.076], [3.917, 0.572, 9.852], [9.844, 12.082, 10.585], [7.444, 11.975, 5.041], [8.341, 5.469, 6.881], [4.961, 3.638, 5.498], [11.754, 11.644, 3.904], [9.697, 1.069, 3.046], [1.998, 1.508, 5.692], [0.979, 7.351, 10.347], [8.664, 8.978, 12.619], [2.969, 9.432, 7.786], [5.674, 8.745, 5.198], [9.82, 9.499, 7.941]], "Se": [[8.746, 12.297, 2.78], [10.664, 12.081, 6.327], [0.504, 1.652, 9.587], [3.338, 7.326, 9.319], [11.021, 9.767, 10.335], [0.362, 5.127, 9.164], [1.861, 13.516, 1.825], [11.767, 9.238, 13.615], [8.519, 11.542, 12.755], [5.849, 6.103, 6.749], [12.212, 0.448, 3.227], [8.655, 7.279, 8.819], [5.589, 9.703, 7.582], [7.837, 5.243, 12.356], [1.158, 6.25, 12.805], [8.336, 9.525, 5.242], [9.194, 5.307, 1.388], [8.053, 8.869, 1.54], [9.636, 6.752, 4.951], [7.436, 3.455, 4.291], [9.442, 1.31, 0.4], [11.393, 6.491, 11.62], [12.478, 3.484, 1.269], [0.022, 7.828, 2.967], [3.339, 6.68, 13.504], [13.665, 9.537, 8.321], [6.046, 13.41, 11.069], [2.662, 12.794, 6.723], [5.221, 11.105, 4.004], [4.379, 4.532, 13.464], [5.864, 8.031, 1.384], [4.924, 10.232, 11.883], [4.055, 1.51, 4.154], [6.338, 8.461, 11.388], [10.399, 3.495, 9.63], [3.013, 3.148, 7.425], [4.801, 13.295, 7.58], [3.482, 0.73, 0.343], [8.036, 11.201, 8.958], [0.45, 11.382, 5.028], [2.72, 8.089, 5.539], [4.108, 5.235, 3.598], [2.583, 12.119, 10.649]], "Te": [[6.817, 5.298, 2.633], [11.31, 8.591, 2.393], [7.506, 1.242, 7.442], [1.166, 11.388, 0.581], [12.36, 8.138, 6.694], [11.775, 0.396, 7.491], [6.597, 4.994, 10.125], [0.249, 12.755, 9.759], [4.151, 3.912, 10.977], [1.385, 4.829, 4.324], [9.978, 2.259, 6.387], [5.706, 13.537, 1.278], [1.277, 3.573, 1.869], [1.218, 2.416, 11.944], [7.016, 2.152, 0.449], [12.131, 11.825, 0.075], [4.562, 10.234, 0.763], [12.532, 1.538, 13.159], [12.578, 3.891, 5.646], [10.852, 4.916, 3.573], [7.851, 1.376, 10.221]]}}, "structure_relaxed_by_dft": {"cubic_cell_side_angstrom": 13.668, "positions_angstrom": {"Sb": [[1.708, 9.854, 3.385], [10.372, 4.451, 12.115], [11.647, 5.645, 8.729], [3.946, 0.383, 9.686], [9.93, 12.39, 10.264], [7.351, 11.852, 5.247], [8.175, 5.338, 7.195], [4.74, 3.99, 5.21], [11.561, 11.597, 3.626], [9.424, 1.197, 3.075], [2.008, 1.523, 5.821], [0.745, 7.564, 10.483], [8.674, 9.143, 12.163], [3.004, 9.498, 7.906], [5.467, 8.481, 5.245], [9.78, 9.51, 7.812]], "Se": [[8.492, 12.414, 2.852], [10.57, 11.875, 6.114], [0.407, 1.787, 9.592], [3.239, 7.702, 9.727], [11.384, 10.23, 9.941], [0.539, 5.416, 9.035], [2.186, 13.072, 1.726], [11.952, 9.201, 13.402], [8.872, 11.709, 12.58], [5.642, 5.927, 6.914], [11.892, 0.494, 3.236], [8.613, 7.324, 8.84], [5.65, 9.318, 7.68], [7.872, 5.395, 12.413], [1.066, 6.514, 12.932], [8.5, 9.551, 5.213], [9.226, 5.205, 1.708], [8.464, 9.061, 1.162], [9.542, 6.562, 5.258], [7.179, 3.388, 4.438], [9.274, 1.552, 0.371], [11.463, 6.654, 11.242], [12.632, 3.744, 1.329], [0.298, 7.718, 2.944], [3.293, 6.706, 13.523], [0.009, 9.591, 7.959], [6.11, 13.279, 10.938], [2.647, 12.795, 6.681], [5.054, 11.014, 4.315], [4.078, 4.47, 13.483], [6.317, 8.219, 1.503], [4.829, 10.518, 12.313], [3.783, 1.758, 3.956], [6.15, 8.754, 11.589], [10.353, 3.33, 9.819], [3.505, 3.035, 7.342], [4.835, 13.005, 7.481], [3.729, 0.073, 0.037], [8.074, 11.291, 8.808], [0.314, 11.646, 4.615], [2.8, 8.135, 5.624], [3.987, 5.569, 3.372], [2.463, 12.051, 10.507]], "Te": [[6.88, 4.628, 2.112], [11.637, 8.154, 2.042], [7.478, 1.36, 7.561], [1.059, 11.078, 0.59], [12.231, 8.102, 6.605], [11.788, 0.126, 7.252], [6.483, 5.503, 10.287], [0.12, 12.902, 9.757], [4.339, 3.831, 11.049], [1.272, 4.844, 4.534], [9.919, 2.088, 6.511], [5.901, 13.24, 1.379], [1.175, 2.937, 2.572], [1.286, 2.361, 11.9], [6.816, 2.042, 0.326], [11.985, 11.765, 0.106], [4.834, 10.273, 1.312], [12.831, 1.663, 13.542], [12.718, 3.935, 6.134], [10.843, 4.681, 4.092], [7.716, 1.574, 10.363]]}}, "run_times": ["a learned potential's quench at 0.5 K/ps in LAMMPS, 4 melts to a run, 4 runs (399 to 401 atoms): 6,904 to 7,020 s each on 4 vCPUs (AMD EPYC).", "a learned potential's quench of 6 small cells in LAMMPS (80 atoms): 196 s on 4 vCPUs (AMD EPYC).", "r²SCAN-D3 relaxation, 6 runs (79 to 80 atoms): 265 to 936 s each on 16 vCPUs (Intel Xeon).", "r²SCAN-D3 single point, 6 runs (79 to 80 atoms): 15 to 72 s each on 16 vCPUs (AMD EPYC, Intel Xeon).", "HSE06 single point, 6 runs (79 to 80 atoms): 395 to 830 s each on 16 vCPUs (Intel Xeon)."]}